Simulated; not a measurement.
{"formula": "LiMg2RuH7", "space_group": "P6_3/mmc", "property": "lattice thermal conductivity", "of": {"temperature_K": 300}, "method": {"name": "harmonic phonons by finite displacements in r²SCAN", "program": "Our DFT code for the forces and phonopy 4.13 for the interpolation, with our own scripts for the force constants and sums", "known_error": "In our tests of r²SCAN, 11 of 136 crystals with a measured structure had an imaginary mode, and in 7 crystals whose lowest mode was at 20i to 73i cm⁻¹, VASP's lay within 9 cm⁻¹ of it."}, "notes": ["The remaining notes are on the crystal's structure and ground state.", "The gap in r²SCAN is typically 20 to 30% too narrow, by our tests."], "caution": "Some of these results are doubtful; see the notes after them.", "values": {"conductivity_W_per_m_K": null}, "structure": {"cell": {"a": 4.676, "c": 10.605}, "sites": [["Li", "2b", 0, 0, 0.25], ["Mg", "4f", "1/3", "2/3", 0.0755], ["Ru", "2a", 0, 0, 0], ["H", "2c", "1/3", "2/3", 0.25], ["H", "12k", 0.1658, 0.3316, 0.5951]], "relaxed_in": "r²SCAN", "starting_structure": "a measured one, of the deuterated compound, from the Crystallography Open Database"}, "ground_state": {"method": "r²SCAN", "program": "our DFT code", "energy_above_hull_meV_per_atom": 0, "magnetic_order": "none"}, "notes_on_the_results": {"notes": ["No conductivity was calculated, since the Boltzmann equation needs every phonon to be real.", "There are imaginary modes at 3 of the 4 wavevectors that were calculated. The lowest calculated mode is 102i cm⁻¹ at Γ. It has 100% of its kinetic energy on H, and moves the atoms mostly perpendicular to c. H moves furthest. So the crystal would distort at 0 K, unless zero-point motion prevents it. Heat can make such a structure stable, which harmonic phonons can't show."]}, "run_times": {"this_property": ["Our DFT code, r²SCAN single point (22 atoms, 144 k-points): 9 s on 4 vCPUs (AMD EPYC).", "Our DFT code, r²SCAN single point, 38 runs: from 7 s (22 atoms, 144 k-points) to 23 s (44 atoms, 72 k-points) on 16 vCPUs (AMD EPYC), summing to 9.7 min.", "Our DFT code, r²SCAN DFPT permittivity and Born charges with their ground state (22 atoms, 75 k-points, further k-points of its own for the field's response): 11 s on 16 vCPUs (AMD EPYC).", "phonopy, phonon spectrum and thermal properties from given force constants (22 atoms): 5 s on 4 vCPUs (AMD EPYC).", "phonopy, phonon density of states from given force constants (22 atoms): 3 s on 4 vCPUs (AMD EPYC).", "Together these used 2.7 vCPU-hours."]}}